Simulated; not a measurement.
{"formula": "GaAsO3", "space_group": "Cm", "property": "relaxed structure and formation energy", "method": {"name": "r²SCAN", "program": "dft", "known_error": "On oxides and halides in our tests, it missed measured formation enthalpies by 0.07 eV per atom and volumes by 1% on average. Its competing phases and elements may have used any of our builds. Put on one zero, their energies agreed within 0.13 meV per atom in nine of ten, but about one magnetic run in fifty ended in another state."}, "notes": ["A learned potential took the relaxation's first steps, and DFT finished it. No distortion of lower symmetry was looked for, except any that an order of spins or orbitals brings, so the crystal may be unstable against one.", "The hull is built from a list of measured and predicted phases of these elements, in the same method. Most of those were relaxed by a learned potential and then loosely by DFT, which in a few left the potential's cell as it was.", "A label such as O1 counts that element's sites, in the structure's order.", "The formation energy is relative to α-Ga, black As (not its usual form) and O₂ molecules.", "The gap in r²SCAN is typically 20 to 30% too narrow, by our tests."], "caution": "Some of these results are doubtful; see the notes after them.", "structure": {"cell": {"a": 5.861, "b": 5.495, "c": 3.886, "beta": 94.33}, "sites": [["Ga", "2a", 0, 0, 0], ["As", "2a", 0.3795, 0, 0.6306], ["O", "2a", 0.0774, 0, 0.4819], ["O", "4b", 0.3059, 0.2284, 0.9389]], "relaxed_in": "r²SCAN", "before_relaxation": {"source": "a calculated one from the Alexandria database", "space_group": "Cm", "cell": {"a": 6.794, "b": 5.76, "c": 3.571, "beta": 95.2}, "sites": [["Ga", "2a", 0, 0, 0], ["As", "2a", 0.3897, 0, 0.6504], ["O", "2a", 0.1146, 0, 0.5147], ["O", "4b", 0.3451, 0.2339, 0.9793]]}}, "values": {"formation_energy_eV_per_atom": -1.59, "energy_above_hull_meV_per_atom": 86, "cohesive_energy_eV_per_atom": 4.44, "band_gap_eV": 3.41, "gap_is_direct": false, "least_direct_gap_eV": 4.14, "density_g_per_cm3": 5.13, "volume_Å3_per_atom": 12.48, "magnetic_order": "none", "dimensions_of_bonding": 3, "is_polar": true, "nearest_neighbours_Å": {"As–O": 1.81, "Ga–O": 1.88}, "neighbours": {"Ga": "6 O at 1.88 to 2.22 Å", "As": "3 O (2 at 1.81 and 1 at 1.82 Å) [AsO₃ trigonal pyramid]", "O1": "1 As at 1.82 Å and 2 Ga at 1.89 and 2.10 Å", "O2": "1 As at 1.81 Å and 2 Ga at 1.88 and 2.22 Å"}, "shortest_distances_of_other_pairs_Å": {"Ga–Ga": 3.89}, "lowest_mixture_of_other_formulas": [{"formula": "As2O3", "space_group": "P2_1/c", "share_of_atoms": 0.5, "formation_energy_eV_per_atom": -1.265, "structure_is_from": "the Materials Project"}, {"formula": "Ga2O3", "space_group": "C2/m", "share_of_atoms": 0.5, "formation_energy_eV_per_atom": -2.087, "structure_is_from": "the Materials Project"}], "energy_above_that_mixture_meV_per_atom": 86}, "notes_on_the_results": {"notes": ["In a separate calculation of its elastic constants at 0 K, a strain lowered the structure's energy, so it came out mechanically unstable. These values are for it undistorted.", "The crystal's relaxation moved far from the starting structure.", "Through its 6 O, Ga shares a face with 1 As, and corners with 6 Ga (Ga–O–Ga 154 to 157°) and 3 As. Through its 3 O, As shares a face with 1 Ga, and corners with 3 Ga.", "Another structure of this formula, one built by analogy with a form of BiGaO₃, in space group Pcca, lies 41 meV per atom above the crystal.", "No moments survive from a start with parallel spins.", "The band gap is indirect, from the zone-boundary point k = (1, 0, −0.5) to Γ. The least direct gap lies at Γ. Here k is in the reciprocal axes of the conventional cell."]}, "run_times": {"relaxation_and_ground_state": ["The learned potential PET-MAD, first guess at the structure, which DFT may not use (5 atoms): 16 s on 4 vCPUs (AMD EPYC).", "r²SCAN single point (5 atoms, 147 k-points, spin-polarised): 11 s on 4 vCPUs (AMD EPYC).", "r²SCAN relaxation, 2 runs (5 atoms): 8 s (144 k-points, 2 steps) and 19 s (147 k-points, 11 steps) on 4 vCPUs (AMD EPYC).", "r²SCAN relaxation (5 atoms, 600 k-points, 2 steps): 7 s on 16 vCPUs (AMD EPYC).", "r²SCAN single point with band energies, 2 runs (5 atoms, 144 k-points): 6 s (bands at 10 k-points) and 12 s (bands at 242 k-points) on 4 vCPUs (AMD EPYC).", "Together these used 6.7 vCPU-minutes."]}}